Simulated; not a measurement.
{"formula": "Y6InAl5", "space_group": "Immm", "property": "optical response and colour of a metal", "method": {"name": "r²SCAN", "program": "dft", "known_error": "In our tests on 21 metals, its reflectance near 633 nm missed the measured one by 4 percentage points in the median, but by 19 to 28 in copper, TiN and AuAl₂, and in an earlier test by 38 in VN."}, "notes": ["The spectrum is that of independent particles, without local fields or spin–orbit coupling. The free electrons' damping isn't calculated, but taken as 0.1 eV. The transitions between bands are smeared by 0.1 eV, and their lifetimes, which would smooth peaks and dips, are left out.", "A reflectance is a flat surface's at normal incidence, and the colour is that of its mirror reflection in daylight. They and ε are means over polarisations. The film is free-standing and has that mean ε, and the sunlight is AM1.5G. The sphere is far smaller than the wavelength, and a value for a range is a mean over photon energy. The dip is the lowest clear local minimum from 390 to 750 nm, and its place is only rough.", "The lowest plasmon is taken as the first energy at which ε₁ rises through zero with an ε₂ under 2, or under 5 if that zero is sharp. The strongest peak of energy loss can lie far higher. Over 8 eV ε₁ often grazes zero, so the plasmon can be many eV wide, and another zero could have counted. Its energy hasn't been tested against measurement."], "structure": {"cell": {"a": 5.144, "b": 7.237, "c": 15.428}, "sites": [["Y", "4g", 0, 0.2552, 0], ["Y", "8l", 0, 0.2475, 0.3311], ["In", "2b", 0, 0.5, 0.5], ["Al", "2c", 0.5, 0.5, 0], ["Al", "4i", 0, 0, 0.1648], ["Al", "4j", 0.5, 0, 0.3335]], "relaxed_in": "r²SCAN", "starting_structure": "a calculated one from the Alexandria database"}, "values": {"unscreened_plasma_energy_of_free_electrons_eV": 3.68, "least_unscreened_plasma_energy_over_polarisations_eV": 3.58, "polarisation_of_plasmon_and_onset": "none, as they are those of the mean ε", "lowest_plasmon_eV": 13.42, "interband_onset_eV": null, "reflectance_percent": {"450 nm": 60, "550 nm": 62, "633 nm": 62, "650 nm": 62}, "permittivity_at_633_nm": {"ε1": -2.7, "ε2": 31}, "dip_in_reflectance": {"wavelength_nm": 470, "reflectance_percent": 58}, "interband_ε2": {"0.5 eV": 4.1, "0.75 eV": 9.9, "1 eV": 15, "1.25 eV": 34, "1.5 eV": 42, "2 eV": 30, "3 eV": 15, "5 eV": 4.1}, "plasmonic_quality_−ε1/ε2_at_633_nm": 0.09, "colour_CIELAB": {"L*": 83, "a*": 0, "b*": 1, "C*": 1}, "sunlight_absorbed_by_an_opaque_piece_percent": 41, "daylight_through_a_10_nm_film_percent": 16, "width_of_hyperbolic_range_eV": 0.0, "absorption_of_a_small_sphere_in_water_um2_per_um3": {"400 to 700 nm": 12, "700 to 1350 nm": 2.8}, "mean_interband_ε2_from_800_to_2500_nm": 22}, "ground_state": {"method": "r²SCAN", "program": "dft", "energy_above_hull_meV_per_atom": 58, "magnetic_order": "none"}, "notes_on_the_results": {"notes": ["The free electrons' plasma energy is 3.68 eV (3.7 along a, 3.7 along b and 3.6 along c). The mean ε₁ first rises through zero at 0.62 eV, but with an ε₂ of 13 that is too damped to count as a plasmon. The lowest zero that is sharp, or has little loss, is the plasmon at 13.42 eV.", "Up to 8 eV, the mean ε₂ of the transitions between bands has local peaks of 43 at 1.5 eV and 7.4 at 6.6 eV. It is already over 1 at 0.3 eV, the lowest energy that is looked at, so no onset is given. A clear window, in which it stays under 1 just above the plasmon, is looked for only where the plasmon lies under 5 eV.", "The absorption of a small sphere of it in water has no strong, clear peak between 0.5 and 5 eV, but rises to 128 μm² per μm³ by 5 eV. The sphere's plasmon needs ε₁ near −3.5 and a small ε₂."]}, "run_times": {"this_property": ["r²SCAN single point with independent-particle optics (12 atoms, 192 k-points, 96-point k-mesh for the optics, 159 bands, k·p interpolation between the k-points): 2.7 min on 4 vCPUs (AMD EPYC)."]}}